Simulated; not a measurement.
{"formula": "CeRh2Ge2", "space_group": "I4/mmm", "property": "orbital make-up of the electronic states", "method": {"name": "r²SCAN, with Löwdin's projections of the states", "program": "our DFT code", "known_error": "In our tests on 61 crystals, our DFT code and VASP agreed within 0.05 eV on a centre and 1 point on a share nine times in ten, but another choice of orbitals often changes a share by 10 to 60% of itself, and typically moves a centre by 0.1 eV, or by 0.3 for an early metal's d and 0.7 for a metal's p."}, "notes": ["Our DFT code projects the states on free atoms' orbitals, made orthogonal by Löwdin's method, and our own script averages over energy, so counts and shares are approximate.", "A shell's centre is the mean energy of the middle 80% of its filled states, over all its element's atoms, and its marks are the means around their 10% and 90% points. Its count includes its share of the bonds, so a formally empty shell has one too.", "Energies are from the Fermi level, and states are counted down to −12 eV, or −17 for Ce 5d, Ge 4s and Ge 4p. A shell may have gaps between its marks, so its centre is a mean and needn't be a level. Weight in a distant band can pull a mark far out, and the centre too.", "Densities of states are of both spins, and are converged to about 5%, except beside narrow peaks and in dips. Those at the Fermi level are averaged over about 0.1 eV, so beside a steep edge they take in its tail.", "The rest of the states lies in shells that aren't named, such as most elements' outer s, or in no orbital, as between the atoms. Most metals' empty p shells aren't projected on, so their neighbours' counts and shares take in part of that weight.", "The d shell of Ce is wide enough to take in part of the neighbours' states, so its weight in the filled states and at the Fermi level can be too high.", "These states are calculated without spin–orbit coupling, which would split Ce 4f.", "The remaining notes are on the crystal's structure and ground state.", "r²SCAN leaves the 4f electron of trivalent Ce at the Fermi level, which can make an insulator a metal. A partly filled 4f shell has several states in r²SCAN, and a calculation can end in one that is up to 0.1 eV per atom above the lowest.", "r²SCAN can give a metal moments that are too large, or that the real one lacks, and can choose the wrong order."], "caution": "The crystal's structure or ground state is in some doubt; see the notes after the results.", "structure": {"cell": {"a": 4.169, "c": 10.473}, "sites": [["Ce", "2a", 0, 0, 0], ["Rh", "4d", 0, 0.5, 0.25], ["Ge", "4e", 0, 0, 0.3745]], "relaxed_in": "r²SCAN", "starting_structure": "a calculated one from the Materials Project"}, "values": {"filled_shells": {"Ce 5d": {"electrons_per_atom": 2.1, "centre_eV": -2.9, "lower_mark_eV": -8.2, "upper_mark_eV": -0.4}, "Ce 4f": {"electrons_per_atom": 1.1, "centre_eV": -0.53, "lower_mark_eV": -2.2, "upper_mark_eV": -0.1}, "Rh 4d": {"electrons_per_atom": 8.3, "centre_eV": -3.15, "lower_mark_eV": -5.1, "upper_mark_eV": -1.5}, "Ge 4s": {"electrons_per_atom": 1.3, "centre_eV": -9.52, "lower_mark_eV": -10.7, "upper_mark_eV": -4.9}, "Ge 4p": {"electrons_per_atom": 2.7, "centre_eV": -3.75, "lower_mark_eV": -6.0, "upper_mark_eV": -1.1}}, "states_at_the_fermi_level_per_eV_per_atom": 0.76, "mean_states_per_eV_per_atom_in_ranges_from_the_fermi_level": {"−1.5 to 0 eV": 0.57, "−0.3 to 0 eV": 0.6, "0 to 0.3 eV": 0.92, "0 to 1.5 eV": 1.91}, "shares_at_the_fermi_level_percent": {"Rh 4d": 32, "Ce 4f": 27, "Ce 5d": 21, "Ge 4p": 16, "Ge 4s": 1, "the rest": 3}, "states_at_the_fermi_level_per_eV_per_atom_of_its_element": {"Ce 5d": 0.79, "Ce 4f": 1.01, "Rh 4d": 0.61, "Ge 4s": 0.021, "Ge 4p": 0.3}}, "ground_state": {"method": "r²SCAN", "program": "our DFT code", "energy_above_hull_meV_per_atom": 0, "magnetic_order": "ferromagnetic", "kind_of_order_is_decided_in_this_method": false}, "notes_on_the_results": {"notes": ["Within 1.5 eV of the Fermi level the density of states, per eV and atom and averaged over about 0.1 eV, is highest (4.20) at +1.40 eV. Within 1.5 eV of the Fermi level it is lowest (0.38) at −0.85 eV.", "The remaining notes are on the crystal's structure and ground state.", "Learned potentials relaxed some other structures of this formula and put them higher, and DFT didn't calculate them, so one may still be lower.", "The magnetic order is undecided, since the runs disagree on how the lowest states rank.", "The magnetic order is in doubt, since the runs that ranked the orders may have filled the orbitals differently."]}, "run_times": {"this_property": ["Our DFT code, r²SCAN single point with density of states (5 atoms, 9×9×9 k-mesh, 17×17×17 k-mesh for the density of states, spin-polarised): 28 s on 16 vCPUs (AMD EPYC)."]}}